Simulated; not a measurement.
{"formula": "CaScNi2P2", "space_group": "P-3m1", "property": "electric field gradients and quadrupole couplings", "method": {"name": "r²SCAN", "program": "our DFT code", "known_error": "In our tests on 74 crystals, 83 quadrupole couplings of various elements lay typically 10% from the measured ones, and within 25% four times in five, though small ones can be far off."}, "notes": ["The gradients are for atoms at rest. Vzz is the tensor's principal value of largest size. A coupling is the size of eQVzz/h, for the isotope's tabulated quadrupole moment Q (Stone, IAEA, INDC(NDS)-0833, 2021).", "The gradient at Ni is less sure than the known error says. In our repeats of gradients over 0.3 × 10²¹ V/m² that passed our other checks, our DFT code's and VASP's sizes differed by over a quarter at 17 of 48 sites of Ni and 12 of 44 of Ir, against 4% of all others."], "caution": "Some of these results are doubtful; see the notes after them.", "structure": {"cell": {"a": 3.804, "c": 7.745}, "sites": [["Ca", "1a", 0, 0, 0], ["Sc", "1b", 0, 0, 0.5], ["Ni", "2d", "1/3", "2/3", 0.2747], ["P", "2d", "1/3", "2/3", 0.7311]], "relaxed_in": "r²SCAN", "starting_structure": "a calculated one from the Alexandria database"}, "values": {"sites": {"Ca": {"Vzz_1e21_V_per_m2": -1.19, "asymmetry": 0.0, "isotope": "43Ca", "quadrupole_coupling_size_MHz": 1.18, "highest_NQR_line_MHz": 0.253}, "Sc": {"Vzz_1e21_V_per_m2": -0.79, "asymmetry": 0.0, "Vzz_axis": "along c", "isotope": "45Sc", "quadrupole_coupling_size_MHz": 4.18, "highest_NQR_line_MHz": 0.895}, "Ni": {"Vzz_1e21_V_per_m2": 3.08, "asymmetry": 0.0, "isotope": "61Ni", "quadrupole_coupling_size_MHz": 12.1, "highest_NQR_line_MHz": 6.03}, "P": {"Vzz_1e21_V_per_m2": 0.22, "asymmetry": 0.0}}}, "ground_state": {"method": "r²SCAN", "program": "our DFT code", "energy_above_hull_meV_per_atom": 7, "magnetic_order": "none"}, "notes_on_the_results": {"notes": ["At Ca, Ni and P, a coarser mesh of k-points may change the gradient by up to a quarter, or by 0.04 × 10²¹ V/m² where it is small."]}, "run_times": {"this_property": ["Our DFT code, r²SCAN single point with electric field gradients (6 atoms, 4,608 k-points): 15 s on 16 vCPUs (AMD EPYC).", "Our DFT code, r²SCAN single point with electric field gradients (6 atoms, 2,601 k-points): 26 s on 4 vCPUs (AMD EPYC).", "Together these used 5.7 vCPU-minutes."]}}